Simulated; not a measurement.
{"formula": "MoFe2B4", "space_group": "Immm", "property": "optical response and colour of a metal", "method": {"name": "r²SCAN", "program": "dft", "known_error": "In our tests on 21 metals, its reflectance near 633 nm missed the measured one by 4 percentage points in the median, but by 19 to 28 in copper, TiN and AuAl₂, and in an earlier test by 38 in VN."}, "notes": ["The spectrum is that of independent particles, without local fields or spin–orbit coupling. The free electrons' damping isn't calculated, but taken as 0.1 eV. The transitions between bands are smeared by 0.1 eV, and their lifetimes, which would smooth peaks and dips, are left out.", "A reflectance is a flat surface's at normal incidence, and the colour is that of its mirror reflection in daylight. They and ε are means over polarisations. The film is free-standing and has that mean ε, and the sunlight is AM1.5G. The sphere is far smaller than the wavelength, and a value for a range is a mean over photon energy.", "These are the figures of the magnetic order that is given, and can change much with that order. The plasma energy and colour can be far off if the moments are false. Its magnetic order, with its orbitals, has less symmetry than the structure, and so adds to any difference between polarisations. Domains, or warmth, would average that part out.", "The lowest plasmon is taken as the first energy at which ε₁ rises through zero with an ε₂ under 2, or under 5 if that zero is sharp.", "The remaining notes are on the crystal's structure and ground state.", "r²SCAN puts the magnetic metals Cr, Fe and Co too low in energy beside many of their compounds, so one that has been made can seem unstable, most of all where that element is among its competing phases.", "r²SCAN can give a metal moments that are too large, or that the real one lacks, and can choose the wrong order."], "caution": "The crystal's structure or ground state is in some doubt; see the notes after the results.", "structure": {"cell": {"a": 2.968, "b": 3.103, "c": 12.72}, "sites": [["Mo", "2a", 0, 0, 0], ["Fe", "4j", 0.5, 0, 0.1842], ["B", "4i", 0, 0, 0.4273], ["B", "4j", 0.5, 0, 0.3504]], "relaxed_in": "r²SCAN", "starting_structure": "a calculated one from the Materials Project"}, "values": {"unscreened_plasma_energy_of_free_electrons_eV": 3.47, "polarisation_of_plasmon_and_onset": "along a", "lowest_plasmon_eV": null, "interband_onset_eV": null, "reflectance_percent": {"450 nm": 51, "550 nm": 54, "633 nm": 54, "650 nm": 54}, "permittivity_at_633_nm": {"ε1": 6.7, "ε2": 25}, "interband_ε2": {"0.5 eV": 62, "0.75 eV": 38, "1 eV": 35, "1.25 eV": 29, "1.5 eV": 25, "2 eV": 25, "3 eV": 17, "5 eV": 10}, "colour_CIELAB": {"L*": 78, "a*": 0, "b*": 2, "C*": 2}, "sunlight_absorbed_by_an_opaque_piece_percent": 44, "daylight_through_a_10_nm_film_percent": 19, "width_of_hyperbolic_range_eV": null, "absorption_of_a_small_sphere_in_water_um2_per_um3": {"400 to 700 nm": 12, "700 to 1350 nm": 4.5}, "mean_interband_ε2_from_800_to_2500_nm": 36}, "ground_state": {"method": "r²SCAN", "program": "dft", "energy_above_hull_meV_per_atom": 30, "magnetic_order": "antiferromagnetic"}, "notes_on_the_results": {"notes": ["The free electrons' plasma energy is 3.47 eV (4.0 along a, 3.5 along b and 2.8 along c). The plasmon is given for light polarised along a, where the crystal conducts best. That polarisation's ε₁ first rises through zero at 0.87 eV, but with an ε₂ of 36 that is too damped to count as a plasmon. That polarisation has no plasmon up to 24 eV.", "For light polarised along a, the ε₂ of the transitions between bands is already over 1 at 0.3 eV, the lowest energy that is looked at, so no onset is given.", "At 633 nm, depending on the polarisation, it reflects 49% along a, 54% along b and 57% along c, a contrast of 8 points.", "The absorption of a small sphere of it in water has no strong, clear peak between 0.5 and 5 eV, but rises to 43 μm² per μm³ by 5 eV. The sphere's plasmon needs ε₁ near −3.5 and a small ε₂.", "From 6.45 eV to 8 eV, the highest that is looked at, ε₁ is negative for one polarisation and positive for another, and that is the widest of several such stretches. But to count as hyperbolic it has to be larger in size than ε₂ in both, and no such range is 0.05 eV wide. Within that stretch it comes nearest at 7.97 eV, where ε is −0.30 + 8.5i along a, −0.92 + 7.6i along b and 0.90 + 7.5i along c.", "The order of its spins splits polarisations that the structure makes alike, so its contrast between polarisations and any hyperbolic range may owe something to that order, and aren't given as values.", "The remaining notes are on the crystal's structure and ground state.", "In its magnetic order, a distortion strains the crystal by up to 0.2%, which is averaged out in the structure that is given."]}, "run_times": {"this_property": ["r²SCAN single point with independent-particle optics (14 atoms, 864 k-points, 73 empty bands, spin-polarised): 26 min on 16 vCPUs (AMD EPYC)."]}}